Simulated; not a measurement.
{"formula": "ZnSc2F8", "space_group": "C2/m", "property": "band gap under pressure", "method": {"name": "r²SCAN, from cells of slightly less and more volume with the shape and atoms relaxed, at 0 K", "program": "dft", "known_error": "In our tests of r²SCAN on nine mostly stiff crystals without moments, the gap's dE/d ln V was on average 1.0 eV from the measured one and its dE/dP 7 meV per GPa, though a soft crystal's error per GPa can be many times that."}, "notes": ["The remaining notes are on the crystal's structure and ground state.", "The gap of a halide in r²SCAN is typically 25 to 35% too narrow, by our tests."], "values": {"gap_slope_with_pressure_meV_per_GPa": -39.0, "gap_slope_with_log_volume_eV": 2.91, "least_direct_gap_slope_with_log_volume_eV": 1.87, "hydrostatic_bulk_modulus_GPa": 74.6}, "structure": {"cell": {"a": 8.576, "b": 6.507, "c": 4.941, "beta": 104.93}, "sites": [["Zn", "2a", 0, 0, 0], ["Sc", "4i", 0.3203, 0, 0.5704], ["F", "4i", 0.155, 0, 0.7827], ["F", "4i", 0.435, 0, 0.249], ["F", "8j", 0.1481, 0.1958, 0.2894]], "relaxed_in": "r²SCAN", "starting_structure": "a calculated one from the Alexandria database"}, "ground_state": {"method": "r²SCAN", "program": "dft", "energy_above_hull_meV_per_atom": 35, "band_gap_eV": 6.22, "magnetic_order": "none"}, "notes_on_the_results": {"notes": ["With 2% less and more volume (steps of 0.02 in ln V), and the shape and atoms relaxed, the pressure changes by +1.49 and −1.49 GPa, which is a bulk modulus of 74.6 GPa. Each 1% of volume changes a by −0.06%, b by 0.24% and c by 0.76%, and the angles too.", "The r²SCAN gap changes by −56 meV when squeezed and by +61 meV when stretched, so dE/d ln V is 2.91 eV and dE/dP is −39.0 meV per GPa.", "The least direct gap changes by −35 meV when squeezed and by +40 meV when stretched, so its dE/d ln V is 1.87 eV and its dE/dP is −25.1 meV per GPa."]}, "run_times": {"this_property": ["r²SCAN relaxation in a fixed cell, 9 runs (11 atoms, 324 k-points): from 7 s (1 step) to 13 s (2 steps) on 16 vCPUs (AMD EPYC), summing to 99 s.", "r²SCAN single point with band energies, 3 runs (11 atoms, 75 k-points): from 8 s (bands at 64 k-points) to 8 s (bands at 63 k-points) on 4 vCPUs (AMD EPYC), summing to 24 s.", "Together these used 28 vCPU-minutes."]}}